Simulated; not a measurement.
{"step": "Pt(CO)* → Pt* + CO*", "face": "Pt(111)", "about": "Part of a network of reactions for the thermal atomic layer deposition of Pt on itself. The slab was cut from the crystal at rev-vdW-DF2's lattice (a = 3.954 Å), and is 6.8 Å thick, with its lowest 50% of atoms held. In rev-vdW-DF2's tests of this slab with Cl, CO and an adatom, a finer k-mesh than the energies' moved an energy of adsorption by up to 0.02 eV (1.5%), a wider cell (where the site was the same) by 0.03 eV (1.7%), and more held layers by 0.04 eV (2.7%), where the percentages are of those energies' mean size.", "method": "Plane-wave PAW DFT in our DFT code. rev-vdW-DF2 made the structures and vibrations, from starts that learned potentials proposed, and r²SCAN+rVV10, optB88-vdW and RPBE are single points on those structures. optB88-vdW is close kin to rev-vdW-DF2, so their agreement shows little, and RPBE has no dispersion, so it binds large fragments too weakly. A star marks what is adsorbed. Each fragment is alone in its cell on a clean face, where a film that grows is crowded and rough. Energies are electronic, with no zero-point energy unless they say so. The slab is Pt76, with its lowest 38 atoms held, in a cell of 1.29 nm² by 22.5 Å, with a dipole correction. Its k-mesh is 2×2 shifted for structures and 3×3 shifted for energies, which are extrapolated from a Gaussian smearing of 0.2 eV. Each energy had a search for lower electronic states. rev-vdW-DF2's also tested for a magnet, and the other methods have spin only where it found one. Wavenumbers are with the slab held still, so by the reduced mass the stretch of a bond to one of its atoms is too low, by up to about half where that atom is much the lighter. Reactants and products are each at their lowest found, and apart, from runs that aren't among those timed here. Atoms count as bonded within 1.22 times the sum of their covalent radii plus 0.1 Å, and hollows of different stacking aren't told apart.", "search": "The learned potential PET-MAD began 18 scans and 40 guesses with the bonds half made, and refined the lowest, which it also tried at 24 other places. Another learned potential climbed from 32 copies of the lowest tops. DFT tried 3 of the lowest paths, and a lower one may exist. Moves between sites and conformers are taken to be faster than the step. One calculator jumped between all these structures, which is the likely cause of any warning on its trajectory's energy.", "known_errors": ["Against 15 barriers of small molecules on Ru, Rh, Ir and NiAl, derived from measurements (three are those of functionals that match molecular beams, one of them RPBE), the mean absolute error was 0.41 eV (46% of the mean size) in rev-vdW-DF2, 0.50 (55%) in r²SCAN+rVV10, 0.35 (39%) in optB88-vdW and 0.16 (18%) in RPBE. On average rev-vdW-DF2 put the 7 from the gas 0.56 eV (77%) too low, the 5 splittings on the surface 0.29 eV (31%) too low and the 3 recombinations 0.28 eV (22%) too high. In rev-vdW-DF2, 29 differences between them of over 0.2 eV (0.87 on average) were 58% off, and 86% had the right sign. So rev-vdW-DF2 missed our pass mark (0.2 eV and 25%, with differences under 50% off and 85% right in sign). RPBE met it. Trends between faces are barely tested. No measured case had a halogen, a precursor or a large ligand, or was on Mo or a silicide.", "In all 26 whole reactions that were checked against tabulated enthalpies (of metal halides, carbonyls and RuO₄), all four methods put the way from the gaseous precursor to the film too far uphill, by a mean 1.6 to 1.9 eV a molecule (47% to 57% of the mean size). Their spread doesn't show this error, and how it's shared among the steps is unknown.", "A random 162 steps were searched again on PET-MAD alone, about three times as hard and from another seed. In rev-vdW-DF2 its top was over 0.1 eV lower (about 14% of a typical barrier) in 24, and that much higher in 11. Only 10 of the lower ones were converged saddles that lead to the products, and those were at most 0.5 eV lower.", "As a test of the program alone, VASP made r²SCAN+rVV10 single points on the same structures for 1099 steps of smaller fragments without spin. Its barriers differed from our DFT code's by a mean 0.004 eV (0.6% of their mean size), and by at most 0.03."], "outcome": "The top is a saddle that was converged on DFT's forces, with a negative curvature along its mode. DFT relaxations from its two sides gave the structures before and after it. Those could stop at 0.05 eV/Å, so either may be a shelf and no true minimum.", "top_above_the_reactants_eV": {"rev-vdW-DF2": 0.58, "r²SCAN+rVV10": 0.49, "optB88-vdW": 0.62, "RPBE": 0.84, "range": "0.35 eV, 55% of their mean size (0.13 eV without RPBE)"}, "reaction_energy_eV": {"rev-vdW-DF2": 0.27, "r²SCAN+rVV10": 0.17, "optB88-vdW": 0.33, "RPBE": 0.54, "range": "0.37 eV, 113% of their mean size (0.16 eV without RPBE)", "signs": "agree"}, "rates": {"about": "By transition-state theory, at kT/h over the highest in free energy of the top and the two sides, with no tunnelling, diffusion or count of equivalent paths. Where two fragments meet, a constant is per site, and is to be multiplied by both coverages. The adsorbate's atoms vibrate harmonically on a rigid slab, with imaginary modes and those under 50 cm⁻¹ raised to that, which understates the entropy of what is loosely bound.", "°C": [200, 300, 400], "forward": {"rev-vdW-DF2_zero_point_change_to_the_top_eV": -0.03, "rev-vdW-DF2_prefactor_over_the_top_at_300_°C_per_s": "2.7e+12", "log10_rate_constant_per_s": {"rev-vdW-DF2": [6.5, 7.5, 8.3], "r²SCAN+rVV10": [7.4, 8.3, 9.0], "optB88-vdW": [6.1, 7.2, 8.0], "RPBE": [3.7, 5.3, 6.3], "range": [3.7, 3.0, 2.7], "range_without_RPBE": [1.3, 1.1, 1.0]}}, "backward": {"rev-vdW-DF2_zero_point_change_to_the_top_eV": 0.0, "rev-vdW-DF2_prefactor_over_the_top_at_300_°C_per_s": "1.5e+13", "log10_rate_constant_per_s": {"rev-vdW-DF2": [9.8, 10.4, 10.9], "r²SCAN+rVV10": [9.7, 10.3, 10.8], "optB88-vdW": [10.1, 10.7, 11.1], "RPBE": [10.0, 10.6, 11.0], "range": [0.4, 0.4, 0.3], "range_without_RPBE": [0.4, 0.4, 0.3]}}}, "in_rev-vdW-DF2": {"apart": {"Pt(CO)*": "Pt to 3 Pt", "Pt*": "Pt to 3 Pt", "CO*": "C to 3 Pt"}, "along_the_path": {"before": {"eV_against_the_top_on_the_structures_mesh": -0.3, "parting_Pt1–C2_Å": 1.99, "bonded": "Pt to 3 Pt; C to 1 Pt"}, "top": {"eV_against_the_top_on_the_structures_mesh": 0.0, "parting_Pt1–C2_Å": 2.58, "bonded": "Pt to 3 Pt; C to 1 Pt"}, "after": {"eV_against_the_top_on_the_structures_mesh": -0.12, "parting_Pt1–C2_Å": 3.44, "bonded": "Pt to 3 Pt; C to 1 Pt"}}, "at_the_top": {"bonds_to_the_slab_Å": {"Pt1–Pt(s)": [2.56, 2.56, 2.64], "C2–Pt(s)": [1.88]}, "own_bonds_Å": {"C2–O3": 1.16}, "bader_charge_e": -0.09, "bader_charges_e": {"Pt1": -0.02, "C2": 1.01, "O3": -1.07}, "work_function_eV": {"clean": 5.95, "with_it": 5.69}, "d_band_centre_of_the_bonded_atoms_when_clean_eV": -2.18, "largest_move_of_a_slab_atom_Å": 0.19, "wavenumbers_cm-1": "184i 52 60 88 134 182 383 420 1938", "structure_Å": "Pt1 0.00 0.00 1.88; C2 -2.56 -0.30 2.02; O3 -2.64 -0.31 3.18; Pt(s) -0.42 -1.63 -0.04; Pt(s) -0.79 1.50 -0.04; Pt(s) 1.88 0.22 0.04; Pt(s) -2.98 -0.34 0.19"}}, "run_times": ["a search for a fragment's poses with the learned potential PET-MAD (79 atoms): 388 s on 16 vCPUs (Intel Xeon).", "a search for a step's saddles with the learned potential PET-MAD (79 atoms): 1,099 s on 16 vCPUs (Intel Xeon).", "rev-vdW-DF2 search for a saddle and its ends in our DFT code, with the learned potential PET-MAD choosing the steps (79 atoms): 869 s on 16 vCPUs (AMD EPYC).", "rev-vdW-DF2 relaxation of a slab in our DFT code (76 atoms): 85 s on 16 vCPUs (Intel Xeon).", "rev-vdW-DF2 single point on a slab in our DFT code, with a search for lower electronic states, 3 runs (76 to 79 atoms): 46 to 688 s each on 16 vCPUs (AMD EPYC, Intel Xeon).", "r²SCAN+rVV10 single point on a slab in our DFT code, with a search for lower electronic states, 2 runs (76 to 79 atoms): 208 to 335 s each on 16 vCPUs (AMD EPYC, Intel Xeon).", "optB88-vdW single point on a slab in our DFT code, with a search for lower electronic states, 2 runs (76 to 79 atoms): 71 to 78 s each on 16 vCPUs (AMD EPYC).", "RPBE single point on a slab in our DFT code, with a search for lower electronic states, 2 runs (76 to 79 atoms): 78 to 124 s each on 16 vCPUs (AMD EPYC, Intel Xeon).", "searches for saddles and their ends with a learned potential, and not DFT (79 atoms): 38 s on one shared H100.", "rev-vdW-DF2 force constants of an adsorbate by finite differences in our DFT code (79 atoms): 607 s on 16 vCPUs (Intel Xeon)."]}